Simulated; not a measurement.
{"case": "In in place of Si at the interface of WSi₂(110) on Si(111)", "method": "The results below are calculated by density functional theory, and not measured. Each follows the name of its functional. The learned potential PET-MAD relaxed 233 starting structures. From its lowest and displacements of the best, r²SCAN in our DFT code (PAW, 500 eV, Gaussian smearing of 0.1 eV) relaxed 24 to 0.02 eV/Å on a shifted 3×3 k-mesh, and gave the listed sites' values on 6×6. The slab has a dipole correction. Its two ends are held, at the distance that PET-MAD's relaxation or else the clean cell gave, unless r²SCAN's stress across it was over 0.3 GPa and so reset that. HSE06, also in our DFT code, ran on the whole cell at r²SCAN's structures. Its value is its difference from r²SCAN on 4×4, added to r²SCAN's. Taking that on 3×3 instead moves the energies and shifts that are given by up to 0.05 eV. For 1 of HSE06's sites our DFT code warned that a state with a gap or unpaired electrons might lie lower, which wasn't pursued. Band edges are the bulk crystal's in the same functional, placed in the cell by the potential at its atoms. For the lower density, only each region's lowest site, and any undistorted rival of a distorted one, were relaxed again by r²SCAN in a wider cell, with spin where they had it and values on 3×3. The meshes leave a change of under about 0.03 eV between the densities unresolved. A site has spin only where a moment is given. Nothing has spin–orbit coupling.", "check_against_measurements": "This method failed its check against measurements: r²SCAN missed 14 segregation and partition energies at silicides and germanides by 0.46 eV (root mean square), against 0.28 eV for guessing zero, though nearly all of those rest on one study each and about half weren't at equilibrium. Its shifts at the lowest site missed 22 measured changes in the effective barrier, mostly at unknown densities of dopant, by 0.26 eV, against 0.29 eV for guessing no change, and had the right sign for only 11 of the 15 that were 0.1 eV or more. No measurement tested the segregation energy from the semiconductor's interior, which site is lowest, the barriers themselves, or any value in HSE06 or at the lower density.", "numerical_checks": "In 24 cases at contacts, r²SCAN single points in VASP came within 0.08 eV of our DFT code's for one segregation energy each and any shift, and a finer k-mesh moved those by up to 0.04 eV. A longer search found no lower site for that energy but for a form of Se in Si that only a dense sheet can take. A slab thinner by a fifth moved four dopants' energies at one contact by up to 0.07 eV from the semiconductor's interior and 0.13 eV from the metal's.", "limits": "This is one ordered interface at 0 K, with one dopant atom in each cell. It has no steps, dislocations, vacancies, clusters or second phases, which can dominate a real sample, and nothing tests whether so much of the dopant would dissolve.", "interface": "Calculated figures here are r²SCAN's, unless another method is named. WSi₂ (C11b, space group I4/mmm, with a = 3.21 and c = 7.80 Å before straining) is laid with its (110) face on Si(111), and its [0 0 1] direction along the semiconductor's [1 −1 0]. The semiconductor has r²SCAN's own lattice, and the contact is strained to fit it, by −1.3% along that direction and −2.1% across it. That leaves it under a mean compression of 7.7 GPa, which a relaxed film lacks. That stress raises a dopant's energy inside the contact by about 0.24 eV for each 5 Å³ that it adds, and does the opposite for one that shrinks the crystal. This orientation was picked because it fits a small cell, and needn't be the one in which a real film grows. The Si ends in a plane of 4 Si, with 1 bond between those atoms. The next plane has 1 Si, and the one over it 6 Si and 3 W. At the interface, 1 Si lies off the contact's own sites, and is counted with it. The bonds from the semiconductor to the contact, up to 1.2 times the sum of the covalent radii, are 4 Si–W of 2.58 to 2.68 Å and 3 Si–Si of 2.31 to 2.55 Å. The slab has 29 Å of the semiconductor under 16 Å of the contact. The contact's far face is held on the strained crystal's sites, and is bare. Hydrogen closes every bond of the semiconductor's far face. The learned potential PET-MAD searched over where each crystal ends and how the two lie, with single atoms of W and Si added or removed, and r²SCAN relaxed 7 of its lowest structures. The lowest of those was taken. Short anneals with that potential then found no lower arrangement of the same atoms. The search may have missed a lower structure, and kept only abrupt ones, so any mixing or further reaction of the two crystals is left out. The structure wasn't compared with a measured one.", "definitions": "The segregation energy is that of the cell with In on the lowest site found at the interface, less that with it on the lowest found in one side's interior, both in place of Si. It is negative where the dopant prefers the interface, which reaches from about 3.9 Å under the boundary to 3.3 Å over it. The boundary is the height at which Si, below, meets WSi₂. The energies in sites count from that lowest site at the interface. Every cell is neutral and has one dopant, so in an interior too the dopants form a sheet. Its carriers can pass to the other side, 1 to 2 nm away, so that reference isn't a bulk crystal's at a set Fermi level. The shift is the doped cell's barrier for electrons less the clean cell's, from the electrostatic potential at the deep atoms of each side, so that it includes any band bending in the first 1 to 2 nm. The barrier for holes changes by as much the other way. A barrier lies between the Fermi level and a band edge of bulk Si, and is negative where the Fermi level is in that band. In was also tried in place of W or as an interstitial, with DFT only where the potential put that near the lowest. Sites that replace different atoms are compared at the chemical potentials that the crystals Si and WSi₂ set.", "warnings": ["Some of these results are doubtful; see the notes after them."], "dopant_density_in_1e14_per_cm2": 1.95, "segregation_energy_eV": {"from the interior of Si": {"r2SCAN": -0.99, "HSE06": -1.1}, "from the interior of WSi₂": {"r2SCAN": -2.46, "HSE06": -2.43}}, "electron_barrier_shift_eV": {"r2SCAN": 0.14, "HSE06": 0.2}, "lowest_site_at_the_interface": {"relaxed_in": "r2SCAN", "place": "the second atomic layer of Si", "sort": "in place of Si", "height_over_the_boundary_A": -1.4, "neighbours": "5 Si at 2.53 to 2.79 Å", "replaces_atom": 75}, "partition_energy_eV": {"inside WSi₂ less inside Si": {"r2SCAN": 1.47, "HSE06": 1.32}}, "barriers_eV": {"r2SCAN": {"clean": {"for electrons": 0.31, "for holes": 0.47}, "doped": {"for electrons": 0.45, "for holes": 0.33}}, "HSE06": {"clean": {"for electrons": 0.44, "for holes": 0.72}, "doped": {"for electrons": 0.64, "for holes": 0.52}}}, "at_a_lower_density_in_r2SCAN": {"dopant_density_in_1e14_per_cm2": 0.49, "segregation_energy_eV": {"from the interior of Si": -0.98, "from the interior of WSi₂": -2.37}, "electron_barrier_shift_eV": 0.07, "neighbours_at_the_interface": "5 Si at 2.52 to 2.76 Å"}, "sites": [{"relaxed_in": "r2SCAN", "place": "the interior of Si", "sort": "in place of Si", "height_over_the_boundary_A": -16.1, "neighbours": "4 Si at 2.52 to 2.53 Å", "replaces_atom": 35, "counts_as_the_interface": false, "energy_eV": {"r2SCAN": 0.99, "HSE06": 1.1}, "raises_the_upper_ends_levels_against_the_lowers_by_eV": {"r2SCAN": -0.31}}, {"relaxed_in": "r2SCAN", "place": "the sixth atomic layer of Si", "sort": "in place of Si", "height_over_the_boundary_A": -7.6, "neighbours": "4 Si at 2.50 to 2.53 Å", "replaces_atom": 49, "counts_as_the_interface": false, "energy_eV": {"r2SCAN": 0.95}, "raises_the_upper_ends_levels_against_the_lowers_by_eV": {"r2SCAN": -0.43}}, {"relaxed_in": "r2SCAN", "place": "the third atomic layer of Si", "sort": "in place of Si", "height_over_the_boundary_A": -3.5, "neighbours": "4 Si at 2.48 to 2.54 Å", "replaces_atom": 74, "counts_as_the_interface": true, "energy_eV": {"r2SCAN": 0.76, "HSE06": 0.83}, "electron_barrier_shift_eV": {"r2SCAN": 0.24, "HSE06": 0.37}}, {"relaxed_in": "r2SCAN", "place": "the second atomic layer of Si", "sort": "in place of Si", "height_over_the_boundary_A": -1.6, "neighbours": "4 Si at 2.51 to 2.85 Å", "replaces_atom": 79, "moved_off_that_site_A": 1.2, "counts_as_the_interface": true, "energy_eV": {"r2SCAN": 0.11}, "electron_barrier_shift_eV": {"r2SCAN": 0.11}}, {"relaxed_in": "r2SCAN", "place": "the second atomic layer of Si", "sort": "in place of Si", "height_over_the_boundary_A": -1.5, "neighbours": "4 Si at 2.50 to 2.75 Å", "replaces_atom": 79, "counts_as_the_interface": true, "energy_eV": {"r2SCAN": 0.04, "HSE06": 0.02}, "electron_barrier_shift_eV": {"r2SCAN": 0.11, "HSE06": 0.15}}, {"relaxed_in": "r2SCAN", "place": "the second atomic layer of Si", "sort": "in place of Si", "height_over_the_boundary_A": -1.4, "neighbours": "5 Si at 2.53 to 2.79 Å", "replaces_atom": 75, "counts_as_the_interface": true, "energy_eV": {"r2SCAN": 0.0, "HSE06": 0.0}, "electron_barrier_shift_eV": {"r2SCAN": 0.14, "HSE06": 0.2}}, {"relaxed_in": "r2SCAN", "place": "the first atomic layer of Si", "sort": "in place of Si", "height_over_the_boundary_A": -0.5, "neighbours": "5 Si at 2.51 to 2.90 Å and 1 W at 2.91 Å", "replaces_atom": 84, "counts_as_the_interface": true, "energy_eV": {"r2SCAN": 0.17}, "electron_barrier_shift_eV": {"r2SCAN": 0.0}}, {"relaxed_in": "r2SCAN", "place": "the interior of WSi₂", "sort": "in place of Si", "height_over_the_boundary_A": 8.9, "neighbours": "5 Si at 2.59 to 2.69 Å and 5 W at 2.63 to 2.74 Å", "replaces_atom": 114, "counts_as_the_interface": false, "energy_eV": {"r2SCAN": 2.46, "HSE06": 2.43}}], "change_in_an_electrons_potential_energy": {"about": "In r²SCAN, with the dopant on that lowest site: the median over the other atoms in slices of 4 Å, against the deep atoms of Si.", "height_over_the_boundary_A": [-29, -26, -22, -17, -13, -10, -6, -2, 2, 6, 10, 15], "eV": [0.0, 0.0, 0.0, 0.0, 0.0, -0.01, -0.01, -0.07, -0.04, -0.06, -0.12, -0.18]}, "structures": {"about": "Cartesian positions in Å, both relaxed in r²SCAN. The doped one has the lowest site at the interface, and began from PET-MAD's relaxed structure. Atoms count from 1.", "cell": [[7.6993, 0.0, 0.0], [-3.8496, 6.6678, 0.0], [0.0, 0.0, 59.8041]], "boundary_z": 37.51, "held_atoms": [1, 2, 8, 9, 15, 16, 22, 23, 29, 30, 31, 32, 119, 120, 121, 122, 123, 124, 131, 132, 133, 134, 135, 136, 143, 144, 145, 146, 147, 148], "clean": ["Si -1.917 3.328 7.995", "Si 0.008 4.440 8.755", "Si 0.008 4.440 11.109", "Si 1.932 5.551 11.896", "Si 1.933 5.552 14.252", "Si -3.842 6.663 15.039", "Si -3.842 6.663 17.396", "Si -3.842 6.662 7.995", "Si 1.932 1.106 8.755", "Si 1.933 1.106 11.110", "Si 3.857 2.218 11.896", "Si 3.858 2.218 14.252", "Si -1.917 3.329 15.039", "Si -1.917 3.329 17.396", "Si 1.932 3.329 7.995", "Si 3.857 4.440 8.755", "Si 3.858 4.440 11.109", "Si -1.917 5.551 11.896", "Si -1.917 5.551 14.253", "Si 0.007 6.663 15.038", "Si 0.007 6.663 17.396", "Si 0.008 6.662 7.995", "Si 5.782 1.106 8.755", "Si 5.782 1.106 11.109", "Si 0.008 2.217 11.896", "Si 0.008 2.218 14.253", "Si 1.932 3.329 15.038", "Si 1.933 3.330 17.395", "H -1.917 3.329 6.500", "H -3.842 6.662 6.500", "H 1.932 3.328 6.500", "H 0.008 6.662 6.501", "Si 1.932 1.108 18.181", "Si 1.932 1.109 20.538", "Si 3.856 2.219 21.325", "Si 3.856 2.220 23.683", "Si -1.920 3.335 24.466", "Si -1.922 3.340 26.822", "Si 0.005 4.444 27.613", "Si 0.004 4.445 29.971", "Si 1.911 5.591 30.746", "Si 0.008 4.441 18.181", "Si 0.008 4.441 20.538", "Si 1.933 5.551 21.326", "Si 1.934 5.550 23.684", "Si -3.841 6.664 24.466", "Si -3.839 6.664 26.823", "Si 1.939 1.096 27.619", "Si 1.947 1.082 29.980", "Si 3.867 2.220 30.745", "Si 5.781 1.107 18.183", "Si 5.781 1.106 20.540", "Si 0.006 2.219 21.325", "Si 0.005 2.219 23.682", "Si 1.929 3.327 24.472", "Si 1.927 3.322 26.831", "Si 3.845 4.443 27.612", "Si 3.831 4.445 29.969", "Si -1.938 5.519 30.772", "Si 3.857 4.441 18.181", "Si 3.858 4.441 20.538", "Si -1.917 5.554 21.322", "Si -1.915 5.556 23.678", "Si 0.010 6.665 24.467", "Si 0.015 6.665 26.824", "Si 5.789 1.119 27.599", "Si 5.799 1.132 29.952", "Si 0.038 2.221 30.750", "Si 1.887 5.627 33.102", "Si 3.840 6.669 33.913", "Si 0.003 0.014 36.265", "Si 1.736 1.448 37.127", "Si 3.879 2.216 33.101", "Si -1.852 3.227 33.946", "Si 5.869 3.005 36.316", "Si -1.022 5.406 37.786", "Si -1.982 5.466 33.137", "Si -0.116 6.657 33.881", "Si 3.622 0.244 36.222", "Si 5.636 0.777 37.225", "Si 0.079 2.212 33.105", "Si 1.988 3.411 33.840", "Si 2.189 3.600 36.156", "Si 4.218 4.480 37.154", "W 4.984 4.603 39.635", "Si 6.257 2.342 39.584", "Si 7.537 0.152 39.631", "W -0.789 5.693 41.884", "Si 0.506 3.461 41.922", "Si 1.779 1.257 41.906", "W 4.990 0.140 44.168", "Si 2.429 4.581 44.174", "Si 3.705 2.371 44.167", "W 4.986 0.156 39.662", "Si 2.445 4.592 39.517", "Si 3.716 2.389 39.593", "W 6.929 1.263 41.903", "Si 4.345 5.689 41.867", "Si 5.622 3.474 41.872", "W 1.144 2.364 44.180", "Si 2.430 0.133 44.178", "Si -0.146 4.594 44.178", "W 1.142 2.345 39.577", "Si 2.429 0.196 39.635", "Si -0.050 4.551 39.697", "W 3.051 3.469 41.887", "Si 4.354 1.252 41.869", "Si 1.788 5.704 41.866", "W 4.992 4.586 44.171", "Si 6.277 2.358 44.178", "Si 7.554 0.147 44.171", "Si 0.308 3.476 37.419", "W 6.917 1.253 46.458", "Si 4.354 5.692 46.459", "Si 5.630 3.482 46.459", "W 1.144 2.364 48.740", "Si 2.431 0.135 48.746", "Si -0.143 4.594 48.747", "W 3.069 3.476 51.020", "Si 4.356 1.247 51.020", "Si 1.782 5.705 51.020", "W 4.994 4.587 53.304", "Si 6.281 2.358 53.304", "Si 7.556 0.148 53.304", "W 3.068 3.476 46.458", "Si 4.355 1.247 46.457", "Si 1.781 5.705 46.459", "W 4.994 4.587 48.739", "Si 6.280 2.358 48.745", "Si 7.556 0.148 48.746", "W -0.780 5.698 51.020", "Si 0.507 3.469 51.020", "Si 1.782 1.260 51.020", "W 4.994 0.142 53.304", "Si 2.431 4.580 53.304", "Si 3.707 2.371 53.304", "W -0.782 5.699 46.459", "Si 0.505 3.470 46.463", "Si 1.782 1.258 46.463", "W 4.994 0.142 48.739", "Si 2.431 4.580 48.745", "Si 3.706 2.371 48.745", "W 6.919 1.253 51.020", "Si 4.356 5.692 51.020", "Si 5.632 3.482 51.020", "W 1.144 2.364 53.304", "Si 2.431 0.135 53.304", "Si -0.143 4.593 53.304"], "doped": ["Si -1.917 3.328 7.826", "Si 0.008 4.440 8.586", "Si -0.008 4.441 10.943", "Si 1.915 5.553 11.732", "Si 1.902 5.554 14.090", "Si -3.875 6.666 14.878", "Si -3.888 6.667 17.238", "Si -3.842 6.662 7.827", "Si 1.932 1.106 8.586", "Si 1.917 1.107 10.942", "Si 3.839 2.219 11.731", "Si 3.826 2.220 14.089", "Si -1.950 3.331 14.876", "Si -1.963 3.332 17.234", "Si 1.932 3.329 7.827", "Si 3.857 4.440 8.586", "Si 3.841 4.441 10.943", "Si -1.935 5.553 11.731", "Si -1.948 5.554 14.089", "Si -0.026 6.666 14.878", "Si -0.039 6.667 17.237", "Si 0.008 6.662 7.827", "Si 5.782 1.106 8.586", "Si 5.766 1.107 10.943", "Si -0.010 2.219 11.731", "Si -0.023 2.220 14.089", "Si 1.900 3.331 14.877", "Si 1.887 3.333 17.236", "H -1.917 3.329 6.331", "H -3.842 6.662 6.332", "H 1.932 3.328 6.332", "H 0.008 6.662 6.332", "Si 1.884 1.111 18.027", "Si 1.871 1.113 20.387", "Si 3.794 2.224 21.175", "Si 3.781 2.226 23.536", "Si -1.998 3.341 24.328", "Si -2.012 3.346 26.691", "Si -0.086 4.452 27.484", "Si -0.100 4.455 29.852", "Si 1.808 5.597 30.644", "Si -0.041 4.444 18.022", "Si -0.055 4.445 20.381", "Si 1.869 5.556 21.163", "Si 1.857 5.555 23.519", "Si -3.924 6.667 24.310", "Si -3.938 6.666 26.666", "Si 1.842 1.105 27.430", "Si 1.835 1.094 29.773", "Si 3.735 2.209 30.581", "Si 5.733 1.111 18.024", "Si 5.720 1.112 20.383", "Si -0.058 2.224 21.174", "Si -0.073 2.226 23.534", "Si 1.851 3.338 24.318", "Si 1.835 3.338 26.678", "Si 3.750 4.452 27.478", "Si 3.724 4.452 29.844", "Si -2.047 5.562 30.614", "Si 3.810 4.444 18.023", "Si 3.798 4.445 20.382", "Si -1.980 5.557 21.171", "Si -1.991 5.559 23.531", "Si -0.064 6.667 24.315", "Si -0.071 6.668 26.673", "Si 5.697 1.121 27.466", "Si 5.694 1.134 29.826", "Si -0.051 2.217 30.605", "Si 1.768 5.637 33.017", "Si 3.712 6.689 33.847", "Si -0.133 0.029 36.236", "Si 1.687 1.380 37.104", "Si 3.735 2.209 32.930", "Si -2.001 3.296 33.609", "In 5.653 2.796 36.092", "Si -1.362 5.041 37.525", "Si -2.099 5.553 32.974", "Si -0.225 6.674 33.819", "Si 3.493 0.052 36.208", "Si 5.477 0.509 37.288", "Si -0.037 2.220 32.964", "Si 1.873 3.412 33.737", "Si 2.081 3.492 36.078", "Si 3.936 4.540 37.221", "W 4.978 4.609 39.639", "Si 6.283 2.346 39.557", "Si 7.556 0.164 39.649", "W -0.772 5.693 41.900", "Si 0.520 3.474 41.876", "Si 1.801 1.249 41.879", "W 5.006 0.142 44.186", "Si 2.441 4.582 44.174", "Si 3.716 2.373 44.166", "W 5.024 0.159 39.730", "Si 2.439 4.590 39.524", "Si 3.731 2.364 39.611", "W 6.947 1.272 41.916", "Si 4.368 5.692 41.870", "Si 5.642 3.481 41.864", "W 1.157 2.367 44.188", "Si 2.443 0.135 44.167", "Si -0.133 4.594 44.161", "W 1.167 2.336 39.584", "Si 2.485 0.154 39.531", "Si -0.061 4.630 39.575", "W 3.069 3.470 41.908", "Si 4.363 1.261 41.891", "Si 1.807 5.700 41.883", "W 5.003 4.588 44.187", "Si 6.292 2.363 44.173", "Si 7.569 0.150 44.168", "Si 0.297 3.434 37.466", "W 6.926 1.255 46.466", "Si 4.364 5.694 46.455", "Si 5.639 3.483 46.455", "W 1.148 2.365 48.743", "Si 2.435 0.137 48.741", "Si -0.139 4.594 48.742", "W 3.069 3.476 51.021", "Si 4.356 1.247 51.021", "Si 1.782 5.705 51.021", "W 4.994 4.587 53.304", "Si 6.281 2.358 53.304", "Si 7.556 0.148 53.304", "W 3.077 3.477 46.469", "Si 4.363 1.249 46.455", "Si 1.790 5.705 46.456", "W 4.998 4.588 48.744", "Si 6.284 2.359 48.741", "Si 7.561 0.148 48.742", "W -0.780 5.698 51.021", "Si 0.507 3.469 51.021", "Si 1.782 1.260 51.021", "W 4.994 0.142 53.304", "Si 2.431 4.580 53.304", "Si 3.707 2.371 53.304", "W -0.773 5.700 46.465", "Si 0.514 3.471 46.454", "Si 1.789 1.260 46.455", "W 4.998 0.143 48.743", "Si 2.435 4.582 48.741", "Si 3.711 2.371 48.742", "W 6.919 1.253 51.021", "Si 4.356 5.692 51.021", "Si 5.632 3.482 51.021", "W 1.144 2.364 53.304", "Si 2.431 0.135 53.304", "Si -0.143 4.593 53.304"]}, "notes_on_the_results": {"warnings": ["In r²SCAN the fit leaves WSi₂ under a mean pressure of 7.7 GPa, which can move a misfitting dopant's energy there by tenths of an eV from a relaxed film's."]}, "run_times": ["r²SCAN relaxation in our DFT code, 28 runs (148 to 149 atoms): 127 to 334 s each on 16 vCPUs (AMD EPYC).", "search of the dopant's sites with the learned potential PET-MAD (148 atoms): 520 s on 16 vCPUs (Intel Xeon).", "r²SCAN single point in our DFT code, 25 runs (2 to 148 atoms): 3 to 407 s each on 16 vCPUs (AMD EPYC).", "HSE06 single point in our DFT code, 12 runs (148 atoms): 189 to 364 s each on 32 vCPUs (AMD EPYC).", "r²SCAN relaxation in our DFT code, 4 runs (592 atoms): 793 to 1,907 s each on 60 vCPUs (Intel Xeon).", "r²SCAN single point in our DFT code, 4 runs (592 atoms): 496 to 967 s each on 60 vCPUs (AMD EPYC, Intel Xeon).", "r²SCAN band edges of a bulk crystal in our DFT code, 2 runs (2 atoms): 5 s each on 16 vCPUs (AMD EPYC).", "HSE06 band edges of a bulk crystal in our DFT code (2 atoms): 7 s on 16 vCPUs (AMD EPYC)."]}